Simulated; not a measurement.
{"formula": "ZrTeS", "space_group": "R3m", "property": "band gap", "method": {"name": "HSE06, without phonons or spin–orbit coupling, but for the values that name the coupling", "program": "dft", "known_error": "In our tests on 27 semiconductors to which it gave under 1 eV, HSE06 missed the measured gap by 0.2 eV on average."}, "notes": ["The change that spin–orbit coupling makes to the gap is from HSE06 made self-consistent with it.", "In our tests on 16 gaps under 4 eV, HSE06 with the coupling was 0.2 eV narrower than measured on average, and it can be 1 eV narrower in an ionic crystal.", "Coordinates of k are in the reciprocal axes of the conventional cell."], "caution": "Some of these results are doubtful; see the notes after them.", "values": {"band_gap_eV": 0.2, "gap_type": "indirect", "valence_top_at": "Γ", "conduction_bottom_at": "zone-boundary point k = (0, 0.5, 1)", "least_direct_gap_eV": 0.84, "least_direct_gap_at": "Γ", "band_gap_with_spin_orbit_eV": 0.0}, "structure": {"cell": {"a": 3.839, "c": 19.401}, "sites": [["Zr", "3a", 0, 0, 0], ["Te", "3a", 0, 0, 0.2355], ["S", "3a", 0, 0, 0.7324]], "relaxed_in": "r²SCAN+rVV10", "starting_structure": "a calculated one from the Alexandria database"}, "ground_state": {"method": "r²SCAN+rVV10", "program": "dft", "energy_above_hull_meV_per_atom": 15, "band_gap_eV": 0.0, "band_gap_with_spin_orbit_eV": 0.0, "magnetic_order": "none"}, "notes_on_the_results": {"notes": ["With the coupling, any gap is under 0.05 eV.", "The remaining notes are on the crystal's structure and ground state.", "Another structure of this formula, one built by analogy with a form of TiTeS, in space group P3m1, lies 7 meV per atom below the crystal.", "The ground state's bands, in r²SCAN+rVV10, touch or overlap only slightly, and that functional can close a real gap.", "Spin–orbit coupling takes the ground state's density of states at the Fermi level from 0.06 to 0.12 per eV per atom."]}, "run_times": {"this_property": ["HSE06 single point with band energies, 2 runs (3 atoms, 196 k-points): 15 s (bands at 3 k-points) and 16 s (bands at 6 k-points) on 16 vCPUs (AMD EPYC).", "HSE06+SOC single point with band energies (3 atoms, 196 k-points, bands at 1 k-point): 44 s on 16 vCPUs (AMD EPYC).", "Together these used 20 vCPU-minutes."]}}